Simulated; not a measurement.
{"formula": "Ni15CuZn4", "space_group": "P4/mmm", "property": "plasma frequency and Fermi velocity", "method": {"name": "r²SCAN", "program": "The DFT code and BoltzTraP2 26.3.1", "known_error": "In our tests on 28 metals, its plasma frequencies missed the measured ones by 13% in the median and were mostly too high, most of all in the magnets Fe and FeSn, at 1.7 and 2.6 times the measured."}, "notes": ["BoltzTraP2 interpolated the bands from 4300 irreducible k-points. The sums over the Fermi surface are at 300 K, without spin–orbit coupling. The plasma frequency is Drude's, unscreened. All electrons are taken to have one mean free path λ, which isn't calculated. Correlations that make electrons heavier are left out.", "These are the figures of the magnetic order that is given, and can change much with that order.", "The remaining notes are on the crystal's structure and ground state.", "r²SCAN can give a metal moments that are too large, or that the real one lacks, and can choose the wrong order."], "values": {"plasma_frequency_eV": 4.83, "rms_fermi_velocity_1e5_m_per_s": 3.78, "resistivity_times_mean_free_path_1e-16_ohm_m2": 9.64, "lowest_plasma_frequency_eV": 4.54, "highest_plasma_frequency_eV": 4.96, "resistivity_times_mean_free_path_along_best_axis_1e-16_ohm_m2": 9.13, "resistivity_times_mean_free_path_along_worst_axis_1e-16_ohm_m2": 10.9, "spin_polarisation_of_current_percent": 36}, "structure": {"cell": {"a": 3.526, "c": 17.613}, "sites": [["Ni", "1a", 0, 0, 0], ["Ni", "2e", 0, 0.5, 0.5], ["Ni", "2g", 0, 0, 0.1985], ["Ni", "2g", 0, 0, 0.3995], ["Ni", "4i", 0, 0.5, 0.0982], ["Ni", "4i", 0, 0.5, 0.2989], ["Cu", "1c", 0.5, 0.5, 0], ["Zn", "2h", 0.5, 0.5, 0.1986], ["Zn", "2h", 0.5, 0.5, 0.3995]], "relaxed_in": "r²SCAN", "starting_structure": "a calculated one from the Alexandria database"}, "ground_state": {"method": "r²SCAN", "program": "dft", "energy_above_hull_meV_per_atom": 29, "magnetic_order": "ferromagnetic"}, "notes_on_the_results": {"notes": ["The plasma frequency is 4.96 eV in the ab plane and 4.54 along c, with a root mean square of 4.83.", "The resistivity times λ is 9.13 × 10⁻¹⁶ Ω m² in the ab plane and 10.9 along c, with a harmonic mean of 9.64.", "The mean plasma frequency is 3.98 eV for the majority spin and 2.73 eV for the minority spin, which add in squares. In these sums the two spins have 0.19 and 0.49 states per eV and atom, with root-mean-square velocities of 5.95 and 2.51 × 10⁵ m/s. With one relaxation time, the current's spin polarisation is 36%, in favour of the majority spin."]}, "run_times": {"this_property": ["r²SCAN single point with band energies, 43 runs (20 atoms, 968 k-points, spin-polarised): from 49 s (bands at 56 k-points) to 6.3 min (bands at 226 k-points) on 16 vCPUs, summing to 1.7 h.", "BoltzTraP2, band interpolation and Boltzmann transport, 5 runs (20 atoms): from 25 s (41 bands, 112 irreducible k-points) to 80 s (42 bands, 1,600 irreducible k-points) on 4 vCPUs (AMD EPYC), summing to 3.8 min.", "BoltzTraP2, band interpolation and Boltzmann transport (20 atoms, 42 bands, 4,300 irreducible k-points): 2.6 min on 32 vCPUs (AMD EPYC).", "Together these used 30 vCPU-hours."]}}